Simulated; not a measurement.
{"film": "amorphous In–Ga–Zn oxide (In:Ga:Zn = 3:1:1)", "defect": "an oxygen vacancy", "method": "Plane-wave PAW DFT in VASP 6.6.1, with the potentials In_d, Ga_d_GW, Zn, O and H, at 450 eV, in a periodic amorphous cell of about 72 metal atoms, made self-consistent at the one k-point (¼, ¼, ¼). Each run begins with a rough one in PBEsol, which in a charged cell gives a BRMIX warning, as it starts from neutral atoms. Every run is a single point at a structure that r²SCAN relaxed in our DFT code, in a cell that a learned potential had quenched. A defect's structure is a minimum from a search about one site. It needn't be the lowest there, nor its charge the stable one. The cell has one defect for about 100 O, and a uniform background cancels any charge. Its O are matched to the perfect film's by the least movement, which also names any vacant site, and a distance from the defect is from the nearest of that site and its H. r²SCAN and LAK are meta-GGAs, and HSE06 is a screened hybrid. A quadrupole coupling, as NMR sees it, is C_Q = eQV_zz/h, where V_zz is the largest principal value in size of the electric field gradient at the nucleus, with the atoms at rest and no spin. η is that tensor's asymmetry, from 0 to 1, and near 1 the sign of C_Q means little. Q is 2.85783 for ²H, −25.58 for ¹⁷O, 772 for ¹¹⁵In, 107 for ⁷¹Ga and 122 for ⁶⁷Zn, in mb (Pyykkö, Mol. Phys. 116, 1328, 2018), the last good to 8%. The cores are frozen, so their polarisation is left out. The atoms described are any H, any hydroxyl's O, the nearest metal to any H on metal and, where electrons are trapped, the nearby metal or pair of metals whose spheres gain most s electrons in r²SCAN. Beside an H, those must also match the metals that hold the electrons in our DFT code. If that leaves no O or no metal, the most changed one is added, which is that within 4 Å whose 1s level the defect moves most, up or down. In, Ga and Zn count as bonded to O within 2.65, 2.35 and 2.5 Å, and to H within 2.45, 2.2 and 2.25, and H to O within 1.3.", "film's_making": "The film is modelled by 8 cubic, periodic and stoichiometric cells of 168 atoms, with no surface and no hydrogen of their own. A learned potential cooled each from a melt, at 10 K/ps from 1,900 to 700 K, at no pressure. r²SCAN relaxed the cells to zero pressure, though a cube keeps a shear stress of about 1 GPa, and aged them: it put a vacancy (neutral, and +2) or a proton at each O, or a hydride beside each metal atom, relaxed, undid that and relaxed again, and kept any form that was over 0.04 eV lower with no O–O or metal–metal bond. A wider search can still find lower ones. A sputtered or ALD film isn't made so, and its structure may differ.", "known_errors": "Against PySCF's r²SCAN with all electrons in 11 small molecules, the gradients at In, Ga and Zn were on average 10 to 12% too small with the usual potentials, and 2 to 4% with semicore ones, which free the next s and p shells. With either they were about 4% too small at O, and 3% too large at H. In four cells of amorphous InGaZnO₄, semicore potentials raised In's by 10%, Ga's by 9% and Zn's by 4%. No value here is corrected for that. In five defects' cells with the usual potentials, a cutoff of 600 eV or four k-points moved an element's in r²SCAN by under 1% on average. No larger cell was tried, and no second code has repeated a film.", "lab_check": "Against seven measured couplings of Zn, Ga and O in crystalline oxides and hydroxides, r²SCAN's median miss was 20%, which misses our bar of 15%, LAK's 20% and HSE06's 18%. r²SCAN's were 20 to 26% too small at three Ga, 43% at the one Zn, and up to 17% too large at three O. With semicore potentials, which we tried afterwards, its median miss was 18%. We found none at In or H, or in a film.", "series": "Quadrupole couplings: oxygen vacancies in amorphous In–Ga–Zn oxide (In:Ga:Zn = 3:1:1)", "cell": {"name": "cell 7, site 115", "atoms_with_no_defect": "In42 Ga14 Zn14 O98", "side_Å": 12.91, "film's_density_g/cm³": 6.27}, "charge": "+2", "metals_about_the_vacant_site_in_the_perfect_film": "In2Ga", "atoms_within_4_Å_of_the_defect_or_described_below,_by_their_numbers_in_this_cell,_xyz_in_Å": "the vacant site: 0.00 0.00 0.00; O 162: 1.30 -0.66 1.27; Ga 54: -1.10 1.67 -0.70; In 18: -1.03 -1.68 -1.03; In 38: 2.07 0.92 0.15; O 104: -1.56 0.19 -1.71; O 141: -1.30 1.68 1.12; O 122: 0.67 2.13 -0.90; O 144: -2.30 -1.57 0.80; In 5: -2.39 0.17 1.98; O 158: -0.06 -3.17 0.14; O 147: 2.94 -0.30 -1.46; O 131: 0.22 -1.89 -2.75; O 133: 1.79 2.08 1.93; O 143: -0.87 -0.79 3.19; Zn 61: -0.01 2.66 2.13; In 34: 1.40 0.09 3.22; In 4: 1.78 -2.85 1.06; O 129: 0.75 1.00 -3.44; In 29: -1.12 -2.83 2.17; In 17: 1.94 -0.68 -3.17; Ga 52: 1.10 2.62 -2.65; O 102: -2.28 2.89 -1.39", "about_this_form": ["A wider search in r²SCAN has since found a lower form at this site and charge."], "nuclei": [{"nucleus": "¹⁷O of atom 122", "is": "the most changed O within 4 Å", "neighbours_(and_how_many_O_each_metal_has)": "Ga at 1.84 Å (4 O), Ga at 1.86 Å (4 O), In at 2.13 Å (5 O)", "from_the_defect_Å": 2.41, "in_the_perfect_film": "Ga at 1.82 Å (4 O), Ga at 1.89 Å (5 O), In at 2.25 Å (6 O)", "moved_from_there_Å": 0.27, "in_the_perfect_film_in_r²SCAN": {"C_Q_MHz": 3.94, "η": 0.63}, "C_Q_MHz": {"r²SCAN": 5.21, "LAK": 4.85, "HSE06": 5.4}, "η": {"r²SCAN": 0.08, "LAK": 0.09, "HSE06": 0.08}}, {"nucleus": "¹¹⁵In of atom 18", "is": "the most changed metal within 4 Å", "neighbours": "O at 2.06, 2.13, 2.13, 2.14 and 2.23 Å; nearest metal In at 3.14 Å", "from_the_defect_Å": 2.22, "in_the_perfect_film": "O at 2.06, 2.11, 2.18, 2.21, 2.23 and 2.31 Å; nearest metal Ga at 3.10 Å", "moved_from_there_Å": 0.16, "in_the_perfect_film_in_r²SCAN": {"C_Q_MHz": -140, "η": 0.68}, "C_Q_MHz": {"r²SCAN": 296, "LAK": 291, "HSE06": 313}, "η": {"r²SCAN": 0.73, "LAK": 0.74, "HSE06": 0.74}}], "other_atoms_within_4_Å": {"columns": "the atom (and its neighbours), its distance from the defect in Å, C_Q in MHz in the perfect film in r²SCAN, the same here in r²SCAN, LAK and HSE06, and η here in r²SCAN", "rows": ["O 162 (In3, was In3Ga) 1.93 2.07 5.06 4.72 5.30 0.17", "Ga 54 (4 O, was 5 O) 2.12 -15.0 9.2 9.2 9.5 0.62", "In 38 (5 O, was 6 O) 2.27 -157 -195 -193 -208 0.81", "O 104 (In2Ga, was In3Ga) 2.32 3.15 4.96 4.60 5.18 0.29", "O 141 (InGaZn) 2.40 4.17 5.47 5.12 5.68 0.07", "O 144 (In4) 2.90 -1.83 -1.71 -1.50 -1.89 0.63", "In 5 (5 O) 3.11 -119 -126 -126 -134 0.85", "O 158 (In4) 3.17 -2.02 1.69 1.51 1.80 0.74", "O 147 (In3Ga) 3.30 2.81 2.88 2.70 2.96 0.46", "O 131 (In3) 3.34 5.02 3.77 -3.41 4.04 0.93", "O 133 (In3Zn) 3.36 3.15 -3.15 -2.98 -3.29 0.96", "O 143 (In4) 3.40 2.55 2.86 2.68 3.02 0.62", "Zn 61 (4 O) 3.41 37.8 34.9 35.6 35.4 0.04", "In 34 (6 O) 3.51 -152 -293 -290 -309 0.73", "In 4 (5 O) 3.52 -328 -241 -238 -256 0.12", "O 129 (In2Ga) 3.66 6.24 6.30 5.93 6.49 0.59", "In 29 (6 O) 3.74 215 169 166 178 0.83", "In 17 (5 O) 3.78 -249 -296 -295 -312 0.38", "Ga 52 (4 O) 3.89 -16.0 -16.5 -16.5 -17.0 0.35", "O 102 (InGa2) 3.93 4.81 4.63 4.25 4.89 0.06"]}, "run_times": ["r²SCAN ground state, with core levels and field gradients, in VASP, 2 runs (167 to 168 atoms): 625 to 666 s each on 16 vCPUs (Intel Xeon).", "LAK ground state, with core levels and field gradients, in VASP (167 atoms): 525 s on 16 vCPUs (AMD EPYC).", "HSE06 ground state, with core levels and field gradients, in VASP (167 atoms): 2,453 s on 16 vCPUs (AMD EPYC)."]}